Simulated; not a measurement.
{"step": "Ta(CH3CH(CH2)CH3)(CH3)3Cl* + H* → Ta(CH3)3Cl* + CH3CH(CH3)CH3*", "abbreviations": {"CH3CH(CH2)CH3": "isobutyl, C4H9"}, "face": "Al₃Ta(110)", "about": "Part of a network of reactions for the thermal atomic layer deposition of Al3Ta on itself. The slab was cut from the crystal at rev-vdW-DF2's lattice (a = 3.846, c = 8.550 Å), and is 8.1 Å thick, with its lowest 57% of atoms held and Al outermost. In rev-vdW-DF2 it had the lowest surface energy of 23 endings of 9 low-index faces that aren't polar, each in its smallest cell, at chemical potentials midway between those of the film's equilibria with its two neighbouring solids. In rev-vdW-DF2's tests of this slab with Cl, CO and an adatom, a finer k-mesh than the energies' moved an energy of adsorption by up to 0.01 eV (0.7%), a wider cell (where the site was the same) by 0.01 eV (0.6%), and more held layers by 0.04 eV (2.3%), where the percentages are of those energies' mean size.", "method": "Plane-wave PAW DFT in our DFT code. rev-vdW-DF2 made the structures and vibrations, from starts that learned potentials proposed, and r²SCAN+rVV10, optB88-vdW and RPBE are single points on those structures. optB88-vdW is close kin to rev-vdW-DF2, so their agreement shows little, and RPBE has no dispersion, so it binds large fragments too weakly. A star marks what is adsorbed. Each fragment is alone in its cell on a clean face, where a film that grows is crowded and rough. Energies are electronic, with no zero-point energy unless they say so. The slab is Al66Ta18, with its lowest 48 atoms held, in a cell of 1.40 nm² by 30 Å, with a dipole correction. Its k-mesh is 2×2 shifted for structures and 3×3 for energies, which are extrapolated from a Gaussian smearing of 0.2 eV. Each energy had a search for lower electronic states. rev-vdW-DF2's also tested for a magnet, and the other methods have spin only where it found one. Wavenumbers are with the slab held still, so by the reduced mass the stretch of a bond to one of its atoms is too low, by up to about half where that atom is much the lighter. Reactants and products are each at their lowest found, and apart, from runs that aren't among those timed here. Atoms count as bonded within 1.22 times the sum of their covalent radii plus 0.1 Å, and hollows of different stacking aren't told apart.", "search": "The learned potential PET-MAD began 18 scans and 40 guesses with the bonds half made, and refined the lowest, which it also tried at 24 other places. Another learned potential climbed from 32 copies of the lowest tops. DFT tried 5 of the lowest paths, and a lower one may exist. Moves between sites and conformers are taken to be faster than the step. One calculator jumped between all these structures, which is the likely cause of any warning on its trajectory's energy.", "known_errors": ["Against 15 barriers of small molecules on Ru, Rh, Ir and NiAl, derived from measurements (three are those of functionals that match molecular beams, one of them RPBE), the mean absolute error was 0.41 eV (46% of the mean size) in rev-vdW-DF2, 0.50 (55%) in r²SCAN+rVV10, 0.35 (39%) in optB88-vdW and 0.16 (18%) in RPBE. On average rev-vdW-DF2 put the 7 from the gas 0.56 eV (77%) too low, the 5 splittings on the surface 0.29 eV (31%) too low and the 3 recombinations 0.28 eV (22%) too high. In rev-vdW-DF2, 29 differences between them of over 0.2 eV (0.87 on average) were 58% off, and 86% had the right sign. So rev-vdW-DF2 missed our pass mark (0.2 eV and 25%, with differences under 50% off and 85% right in sign). RPBE met it. Trends between faces are barely tested. No measured case had a halogen, a precursor or a large ligand, or was on Mo or a silicide.", "In all 26 whole reactions that were checked against tabulated enthalpies (of metal halides, carbonyls and RuO₄), all four methods put the way from the gaseous precursor to the film too far uphill, by a mean 1.6 to 1.9 eV a molecule (47% to 57% of the mean size). Their spread doesn't show this error, and how it's shared among the steps is unknown.", "A random 162 steps were searched again on PET-MAD alone, about three times as hard and from another seed. In rev-vdW-DF2 its top was over 0.1 eV lower (about 14% of a typical barrier) in 24, and that much higher in 11. Only 10 of the lower ones were converged saddles that lead to the products, and those were at most 0.5 eV lower.", "As a test of the program alone, VASP made r²SCAN+rVV10 single points on the same structures for 1099 steps of smaller fragments without spin. Its barriers differed from our DFT code's by a mean 0.004 eV (0.6% of their mean size), and by at most 0.03."], "outcome": "The top is a saddle that was converged on DFT's forces, with a negative curvature along its mode. DFT relaxations from its two sides gave the structures before and after it. Those could stop at 0.05 eV/Å, so either may be a shelf and no true minimum.", "top_above_the_reactants_eV": {"r²SCAN+rVV10": 0.62, "optB88-vdW": 0.63, "RPBE": 0.41}, "reaction_energy_eV": {"rev-vdW-DF2": -1.73, "r²SCAN+rVV10": -1.75, "optB88-vdW": -1.69, "RPBE": -2.18, "range": "0.49 eV, 27% of their mean size (0.06 eV without RPBE)", "signs": "agree"}, "rates": {"about": "By transition-state theory, at kT/h over the highest in free energy of the top and the two sides, with no tunnelling, diffusion or count of equivalent paths. Where two fragments meet, a constant is per site, and is to be multiplied by both coverages. The adsorbate's atoms vibrate harmonically on a rigid slab, with imaginary modes and those under 50 cm⁻¹ raised to that, which understates the entropy of what is loosely bound.", "°C": [200, 300, 400], "forward": {"rev-vdW-DF2_zero_point_change_to_the_top_eV": 0.02, "rev-vdW-DF2_prefactor_over_the_top_at_300_°C_per_s": "1.0e+13", "log10_rate_constant_per_s": {"rev-vdW-DF2": [6.6, 7.8, 8.6], "r²SCAN+rVV10": [6.1, 7.4, 8.2], "optB88-vdW": [6.0, 7.3, 8.1], "RPBE": [8.3, 9.2, 9.8], "range": [2.3, 1.9, 1.7], "range_without_RPBE": [0.6, 0.5, 0.5]}}, "backward": {"rev-vdW-DF2_zero_point_change_to_the_top_eV": -0.03, "rev-vdW-DF2_prefactor_over_the_top_at_300_°C_per_s": "4.8e+10", "log10_rate_constant_per_s": {"rev-vdW-DF2": [-13.5, -9.3, -6.4], "r²SCAN+rVV10": [-14.2, -9.9, -6.9], "optB88-vdW": [-13.7, -9.5, -6.5], "RPBE": [-16.5, -11.8, -8.5], "range": [3.0, 2.5, 2.1], "range_without_RPBE": [0.7, 0.6, 0.5]}}}, "in_rev-vdW-DF2": {"apart": {"Ta(CH3CH(CH2)CH3)(CH3)3Cl*": "Ta to 4 Al and 1 Ta; C to 1 Al (×2); Cl to 1 Al", "H*": "H to 2 Al", "Ta(CH3)3Cl*": "Ta to 4 Al and 1 Ta; C to 1 Al (×3); Cl to 1 Al", "CH3CH(CH3)CH3*": "no bond to the slab"}, "along_the_path": {"before": {"eV_against_the_top_on_the_structures_mesh": -0.81, "parting_Ta1–C2_Å": 2.33, "forming_C2–H28_Å": 2.84, "bonded": "Ta to 4 Al and 1 Ta; C to 1 Al (×2); Cl to 1 Al; H to 1 Al"}, "top": {"eV_against_the_top_on_the_structures_mesh": 0.0, "parting_Ta1–C2_Å": 2.6, "forming_C2–H28_Å": 1.51, "bonded": "Ta to 4 Al and 1 Ta; C to 1 Al (×2); Cl to 1 Al"}, "after": {"eV_against_the_top_on_the_structures_mesh": -2.13, "parting_Ta1–C2_Å": 4.94, "forming_C2–H28_Å": 1.1, "bonded": "Ta to 4 Al and 1 Ta; C to 1 Al (×3); Cl to 1 Al"}}, "at_the_top": {"bonds_to_the_slab_Å": {"Ta1–Al(s)": [2.78, 2.86, 3.04, 3.17], "Ta1–Ta(s)": [2.86], "C15–Al(s)": [2.09], "C19–Al(s)": [2.13], "Cl27–Al(s)": [2.32]}, "own_bonds_Å": {"Ta1–C2": 2.6, "C2–C5": 1.55, "C5–C7": 1.53, "C5–C11": 1.54, "Ta1–C15": 2.68, "Ta1–C19": 2.5, "Ta1–C23": 2.29, "Ta1–Cl27": 2.63, "Ta1–H28": 1.84}, "bader_charge_e": -1.88, "bader_charges_e": {"Ta1": 1.24, "C2": -0.2, "C5": 0.08, "C7": 0.03, "C11": 0.03, "C15": -0.68, "C19": -0.68, "C23": -0.36, "Cl27": -0.77}, "work_function_eV": {"clean": 4.01, "with_it": 3.88}, "d_band_centre_of_the_bonded_atoms_when_clean_eV": 0.47, "largest_move_of_a_slab_atom_Å": 0.26, "wavenumbers_cm-1": "959i 44 53 66 71 81 94 108 127 149 160 188 209 216 225 234 248 277 292 320 346 356 368 380 390 401 424 432 464 522 542 588 633 679 687 706 734 796 886 909 925 937 1063 1087 1141 1165 1185 1197 1218 1233 1282 1308 1336 1347 1369 1373 1375 1388 1395 1413 1413 1434 1438 1449 1456 1742 2772 2882 2885 2886 2929 2931 2936 2939 2945 2951 2962 2990 2994 2999 3002 3006 3008 3023", "structure_Å": "Ta1 0.00 0.00 1.62; C2 0.35 -1.52 3.69; H3 1.35 -1.97 3.72; H4 -0.39 -2.34 3.78; C5 0.21 -0.60 4.93; H6 0.61 0.41 4.71; C7 -1.23 -0.45 5.42; H8 -1.90 -0.04 4.66; H9 -1.28 0.20 6.30; H10 -1.64 -1.44 5.71; C11 1.08 -1.16 6.07; H12 2.14 -1.20 5.77; H13 0.76 -2.18 6.33; H14 1.00 -0.53 6.97; C15 -1.92 1.74 2.30; H16 -1.37 1.13 3.06; H17 -1.81 2.77 2.69; H18 -2.96 1.41 2.43; C19 0.91 2.25 2.24; H20 0.54 1.73 3.14; H21 0.38 3.21 2.24; H22 1.98 2.43 2.44; C23 2.20 -0.12 2.24; H24 2.63 -1.13 2.28; H25 2.89 0.48 1.62; H26 2.27 0.29 3.26; Cl27 -2.20 -1.33 2.18; H28 0.44 -1.69 2.19; Ta(s) -0.35 0.04 -1.21; Al(s) 0.98 -2.16 0.16; Al(s) -1.77 2.05 0.23; Al(s) -1.76 -2.10 0.04; Al(s) 1.03 2.19 0.11"}}, "notes_on_the_results": {"doubts": ["The minimum just before the top, with the reactants side by side, lies 0.23 eV below them apart, so the barrier from there is that much higher."]}, "run_times": ["a search for a fragment's poses with the learned potential PET-MAD (111 atoms): 960 s on 16 vCPUs (AMD EPYC).", "a search for a step's saddles with the learned potential PET-MAD (112 atoms): 2,354 s on 16 vCPUs (AMD EPYC).", "rev-vdW-DF2 search for a saddle and its ends in our DFT code, with the learned potential PET-MAD choosing the steps, 2 runs (112 atoms): 1,342 to 10,303 s each on 16 vCPUs (Intel Xeon).", "rev-vdW-DF2 relaxation of a slab in our DFT code (84 atoms): 35 s on 16 vCPUs (AMD EPYC).", "rev-vdW-DF2 single point on a slab in our DFT code, with a search for lower electronic states, 3 runs (84 to 112 atoms): 50 to 1,004 s each on 16 vCPUs (Intel Xeon).", "r²SCAN+rVV10 single point on a slab in our DFT code, with a search for lower electronic states, 2 runs (84 to 112 atoms): 163 to 179 s each on 16 vCPUs (AMD EPYC).", "optB88-vdW single point on a slab in our DFT code, with a search for lower electronic states, 2 runs (84 to 112 atoms): 52 to 75 s each on 16 vCPUs (AMD EPYC).", "RPBE single point on a slab in our DFT code, with a search for lower electronic states, 2 runs (84 to 112 atoms): 40 to 55 s each on 16 vCPUs (AMD EPYC).", "searches for saddles and their ends with a learned potential, and not DFT (112 atoms): 31 s on one shared H100.", "rev-vdW-DF2 force constants of an adsorbate by finite differences in our DFT code, 5 runs (112 atoms): 1,019 to 2,179 s each on 16 vCPUs (AMD EPYC, Intel Xeon)."]}